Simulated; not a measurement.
{"formula": "TiMn2Ir3", "space_group": "Cmmm", "property": "orbital make-up of the electronic states", "method": {"name": "r²SCAN, with Löwdin's projections of the states", "program": "our DFT code", "known_error": "In our tests on 61 crystals, our DFT code and VASP agreed within 0.05 eV on a centre and 1 point on a share nine times in ten, but another choice of orbitals often changes a share by 10 to 60% of itself, and typically moves a centre by 0.1 eV, or by 0.3 for an early metal's d and 0.7 for a metal's p."}, "notes": ["Our DFT code projects the states on free atoms' orbitals, made orthogonal by Löwdin's method, and our own script averages over energy, so counts and shares are approximate.", "A shell's centre is the mean energy of the middle 80% of its filled states, over all its element's atoms, and its marks are the means around their 10% and 90% points. Its count includes its share of the bonds, so a formally empty shell has one too.", "Energies are from the Fermi level, and states are counted down to −12 eV, or −17 for Ti 3d. A shell may have gaps between its marks, so its centre is a mean and needn't be a level. Weight in a distant band can pull a mark far out, and the centre too.", "Densities of states are of both spins, and are converged to about 5%, except beside narrow peaks and in dips. Those at the Fermi level are averaged over about 0.1 eV, so beside a steep edge they take in its tail.", "The rest of the states lies in shells that aren't named, such as most elements' outer s, or in no orbital, as between the atoms. Most metals' empty p shells aren't projected on, so their neighbours' counts and shares take in part of that weight.", "These states are calculated without spin–orbit coupling, which would split Ir 5d.", "The remaining notes are on the crystal's structure and ground state.", "r²SCAN can give a metal moments that are too large, or that the real one lacks, and can choose the wrong order.", "r²SCAN's large moments on Mn made several metals' volumes over 5% too large in our tests."], "values": {"filled_shells": {"Ti 3d": {"electrons_per_atom": 2.8, "centre_eV": -3.07, "lower_mark_eV": -5.3, "upper_mark_eV": -0.9}, "Mn 3d": {"electrons_per_atom": 5.5, "centre_eV": -2.83, "lower_mark_eV": -5.0, "upper_mark_eV": -1.0}, "Ir 5d": {"electrons_per_atom": 8.1, "centre_eV": -3.2, "lower_mark_eV": -5.2, "upper_mark_eV": -1.1}}, "states_at_the_fermi_level_per_eV_per_atom": 0.35, "mean_states_per_eV_per_atom_in_ranges_from_the_fermi_level": {"−1.5 to 0 eV": 0.82, "−0.3 to 0 eV": 0.52, "0 to 0.3 eV": 0.24, "0 to 1.5 eV": 0.59}, "shares_at_the_fermi_level_percent": {"Ir 5d": 60, "Mn 3d": 19, "Ti 3d": 6, "the rest": 15}, "states_at_the_fermi_level_per_eV_per_atom_of_its_element": {"Ti 3d": 0.12, "Mn 3d": 0.19, "Ir 5d": 0.41}}, "structure": {"cell": {"a": 4.343, "b": 13.018, "c": 6.096}, "sites": [["Ti", "4i", 0, 0.3361, 0], ["Mn", "2a", 0, 0, 0], ["Mn", "2d", 0, 0, 0.5], ["Mn", "4j", 0, 0.3324, 0.5], ["Ir", "4l", 0, 0.5, 0.2501], ["Ir", "8n", 0, 0.1677, 0.2452]], "relaxed_in": "r²SCAN", "starting_structure": "a calculated one from the Alexandria database"}, "ground_state": {"method": "r²SCAN", "program": "our DFT code", "energy_above_hull_meV_per_atom": 21, "magnetic_order": "ferromagnetic"}, "notes_on_the_results": {"notes": ["Within 1.5 eV of the Fermi level the density of states, per eV and atom and averaged over about 0.1 eV, is highest (1.49) at the upper end of that range. Within 1.5 eV of the Fermi level it is lowest (0.15) at +0.50 eV."]}, "run_times": {"this_property": ["Our DFT code, r²SCAN single point with density of states (12 atoms, 486 k-points, 2,816-point k-mesh for the density of states, spin-polarised): 2.6 min on 16 vCPUs (Intel Xeon)."]}}